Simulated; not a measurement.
{"formula": "ScZr3", "space_group": "Imm2", "property": "Bader charges", "method": {"name": "r²SCAN, with Bader's analysis of the density", "program": "our DFT code", "known_error": "In our tests on over 100 crystals, our DFT code's and VASP's mean charges of an element differed by 0.01 e in the median, and by about 0.3 e at most, in perchlorates, where our DFT code's match a calculation with all the electrons."}, "notes": ["Sites are numbered by element in the order of the structure's list, and are given only where an element's atoms differ by 0.05 e or more.", "A Bader charge is not an oxidation state: in a salt it's usually smaller, and in an alloy it also counts how the atoms share the space.", "Our own script averages the atoms' charges, and gives any maximum of the density on a bond between two like atoms of a non-metal or metalloid to those atoms.", "Electrons between the atoms, as in an electride, count as an atom's unless the density has a maximum there."], "caution": "The crystal's structure or ground state is in some doubt; see the notes after the results.", "structure": {"cell": {"a": 3.259, "b": 10.246, "c": 5.66}, "sites": [["Sc", "2a", 0, 0, 0], ["Zr", "2b", 0, 0.5, 0.0044], ["Zr", "4d", 0, 0.2507, 0.6714]], "relaxed_in": "r²SCAN", "starting_structure": "a calculated one from the Alexandria database"}, "values": {"mean_charges_e": {"Sc": 1.12, "Zr": -0.37}, "charges_of_unlike_sites_e": {"Zr1": -0.41, "Zr2": -0.35}, "mean_basin_volumes_Å3": {"Sc": 14.2, "Zr": 26.8}}, "ground_state": {"method": "r²SCAN", "program": "our DFT code", "energy_above_hull_meV_per_atom": 19, "magnetic_order": "none"}, "notes_on_the_results": {"notes": ["The remaining notes are on the crystal's structure and ground state.", "Another structure of this formula, one from the Materials Project in space group P6_3/mmc, lies 12 meV per atom below the crystal."]}, "run_times": {"this_property": ["Our DFT code, r²SCAN single point with Bader charges (4 atoms, 2,304 k-points): 72 s on 4 vCPUs (Intel Xeon)."]}}